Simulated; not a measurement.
{"formula": "SiP2", "space_group": "Pnma", "property": "lattice thermal conductivity", "of": {"temperature_K": 300}, "method": {"name": "the phonons' Boltzmann equation with three-phonon, four-phonon and isotope scattering, and wave-like tunnelling between branches, on forces from r²SCAN+rVV10", "program": "The DFT code, phono3py 4.13 and FourPhonon 1.3, with our own scripts for the force constants", "known_error": "In our test of r²SCAN+rVV10 near 300 K on 14 crystals of layers or chains, and none of molecules, it was typically a factor of 1.4 from the measured value, and mostly too high."}, "notes": ["The conductivity is a mean over directions, for the perfect lattice as it is at 0 K, whether or not that survives to this temperature.", "The force constants were fitted to the forces in 58 randomly displaced supercells, with Born charges found by perturbation theory with r²SCAN.", "Across weak bonds the value is the least sure: in three layered crystals, other random supercells moved it by 11 to 24%, and the ratio of the best direction to the worst by up to 37%.", "The strongest bonds set the cubic forces' share, which says little of a loosely held atom.", "The carriers' medians are weighted by the heat that each mode carries, and that of the free path needn't be the product of the other two. These medians follow whichever modes still carry the heat, so more scattering can raise them.", "The carriers' speed along a direction is only its part that way, and the figures that name no direction are of the mean.", "Branches are counted from the lowest at each wavevector.", "The phonons' mesh has 255 wavevectors, and a listed mode's share of the heat is that of all its equivalent wavevectors together. The modes nearest Γ also stand for the longer waves that the mesh misses, so their shares, and those of the lowest frequencies, depend on the mesh.", "The grains' walls are taken to scatter every phonon. The values by axis within one grain include tunnelling.", "An element's sites are numbered in the order in which the structure lists them.", "Wavevectors q are in the reciprocal axes of the conventional cell.", "The remaining notes are on the crystal's structure and ground state.", "The gap in r²SCAN+rVV10 is typically 20 to 30% too narrow, by our tests."], "values": {"conductivity_W_per_m_K": 40, "conductivity_by_axis_W_per_m_K": {"a": 16, "b": 99, "c": 3.5}, "isotopically_pure_conductivity_W_per_m_K": 40, "conductivity_in_100_nm_grains_W_per_m_K": 16, "conductivity_by_axis_within_one_100_nm_grain_W_per_m_K": {"a": 6.7, "b": 39, "c": 1.1}, "frequency_below_which_heat_is_carried_in_100_nm_grains_cm-1": {"50%": 113, "90%": 209}, "percent_of_heat_by_the_lowest_three_branches_in_100_nm_grains": 24, "lattice_thermal_diffusivity_mm2_per_s": 24, "isochoric_heat_capacity_MJ_per_m3_K": 1.63, "heat_carriers": {"median_free_path_nm": 150, "median_speed_km_per_s": 3.3, "median_lifetime_ps": 40, "percent_of_heat_capacity_that_carries_half_the_heat": 2.9}, "heat_carriers_along_the_best_direction": {"median_speed_km_per_s": 3.3, "median_lifetime_ps": 38, "percent_of_heat_capacity_that_carries_half_the_heat": 2.6}, "heat_carriers_along_the_worst_direction": {"median_speed_km_per_s": 1.6, "median_lifetime_ps": 66, "percent_of_heat_capacity_that_carries_half_the_heat": 0.2}, "frequency_below_which_heat_is_carried_cm-1": {"50%": 85, "90%": 188}, "percent_of_heat_by_frequency_cm-1": {"0 to 25": 3, "25 to 50": 13, "50 to 75": 26, "75 to 100": 18, "100 to 125": 13, "125 to 150": 7, "150 to 175": 6, "175 to 200": 7, "200 to 225": 4, "over 225": 3}, "percent_of_heat_by_branch": {"1": 11, "2": 13, "3": 8, "4": 6, "5": 16, "6": 5, "7 to 72": 40}, "modes_that_carry_the_most_heat": [{"branch": 5, "at": "q = (0, 1/17, 1/3)", "equivalent_wavevectors": 4, "frequency_cm-1": 51, "speed_km_per_s": 7.5, "lifetime_ps": 140, "percent_of_heat": 5.3}, {"branch": 5, "at": "q = (1/5, 1/17, 1/3)", "equivalent_wavevectors": 8, "frequency_cm-1": 62, "speed_km_per_s": 6.6, "lifetime_ps": 71, "percent_of_heat": 3.5}, {"branch": 5, "at": "q = (1/5, 1/17, 0)", "equivalent_wavevectors": 4, "frequency_cm-1": 59, "speed_km_per_s": 7.0, "lifetime_ps": 110, "percent_of_heat": 3.1}, {"branch": 2, "at": "q = (0, 1/17, 0)", "equivalent_wavevectors": 2, "frequency_cm-1": 24, "speed_km_per_s": 4.4, "lifetime_ps": 280, "percent_of_heat": 1.5}, {"branch": 3, "at": "q = (0, 1/17, 0)", "equivalent_wavevectors": 2, "frequency_cm-1": 48, "speed_km_per_s": 6.7, "lifetime_ps": 110, "percent_of_heat": 1.4}, {"branch": 2, "at": "q = (1/5, 0, 0)", "equivalent_wavevectors": 2, "frequency_cm-1": 28, "speed_km_per_s": 4.2, "lifetime_ps": 200, "percent_of_heat": 1.2}, {"branch": 2, "at": "q = (1/5, 1/17, 0)", "equivalent_wavevectors": 4, "frequency_cm-1": 32, "speed_km_per_s": 3.6, "lifetime_ps": 150, "percent_of_heat": 1.1}, {"branch": 2, "at": "q = (1/5, 0, 1/3)", "equivalent_wavevectors": 4, "frequency_cm-1": 32, "speed_km_per_s": 3.7, "lifetime_ps": 110, "percent_of_heat": 1.0}], "heat_capacity_weighted_anharmonic_linewidth_percent_of_frequency": 0.33, "cubic_forces_at_classical_thermal_displacements_percent_of_harmonic": 14, "four_phonon_percent_of_heat_carrying_phonons_scattering": 7, "tunnelling_percent_of_conductivity": 0}, "structure": {"cell": {"a": 10.166, "b": 3.435, "c": 14.132}, "sites": [["Si", "4c", 0.1234, 0.25, 0.1557], ["Si", "4c", 0.1603, 0.25, 0.7692], ["P", "4c", 0.0062, 0.25, 0.884], ["P", "4c", 0.0903, 0.25, 0.6125], ["P", "4c", 0.2051, 0.25, 0.3041], ["P", "4c", 0.2935, 0.25, 0.0514]], "relaxed_in": "r²SCAN+rVV10", "starting_structure": "a calculated one from the Materials Cloud three-dimensional crystals database, as copied in the data set Massive Atomic Diversity"}, "ground_state": {"method": "r²SCAN+rVV10", "program": "dft", "energy_above_hull_meV_per_atom": 18, "magnetic_order": "none"}, "notes_on_the_results": {"notes": ["The conductivity would be 10% higher without four-phonon scattering, and 14% lower in the relaxation-time approximation.", "Our own correction for the longest sound waves, which phono3py's mesh samples poorly, gives 8% of the conductivity.", "By the fitted force constants, the lowest optical mode at Γ is 33 cm⁻¹, moving the atoms mostly along b, with 69% of its kinetic energy on P (18% on P2 and 18% on P4) and 31% on Si (16% on Si2 and 15% on Si1); and the lowest mode of the waves that double the cell, at q = (0, 0, 1/2), is 22 cm⁻¹, moving the atoms mostly along b, with 69% of its kinetic energy on P (18% on P2 and 17% on P4) and 31% on Si (16% on Si2 and 15% on Si1). Under 40 cm⁻¹ the fit can be off by tens of cm⁻¹, and can hide a weak instability. A mode can be low because its atoms are heavy, so these shares needn't show which atom is held most loosely.", "A separate calculation of its harmonic spectrum, by frozen waves, found no imaginary mode at its own wavevectors.", "The remaining notes are on the crystal's structure and ground state.", "The crystal lies 18 meV per atom above another structure of this formula, a measured one (COD 8104412) in space group Pa-3, whose strongest bonds, judged by their lengths, form a three-dimensional network."]}, "run_times": {"this_property": ["Drawing of randomly displaced supercells: 2 s on 4 vCPUs (Intel Xeon).", "r²SCAN+rVV10 single point, 62 runs: from 9 s (72 atoms, 5 k-points) to 84 s (120 atoms, 12 k-points) on 16 vCPUs, summing to 20 min.", "r²SCAN DFPT permittivity and Born charges with their ground state (24 atoms, 32 k-points, further k-points of its own for the field's response): 90 s on 16 vCPUs (AMD EPYC).", "phono3py and FourPhonon, phonon Boltzmann transport with three-phonon scattering and randomly sampled four-phonon processes, after a fit of force constants to given forces (24 atoms, 255 three-phonon q-points): 3.9 min on 16 vCPUs (AMD EPYC).", "Together these used 6.7 vCPU-hours."]}}